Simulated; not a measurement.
{"formula": "YRh5", "space_group": "P6/mmm", "property": "electric field gradients and quadrupole couplings", "method": {"name": "r²SCAN", "program": "dft", "known_error": "In our tests on 74 crystals, 83 quadrupole couplings of various elements lay typically 10% from the measured ones, and within 25% four times in five, though small ones can be far off."}, "notes": ["The gradients are for atoms at rest. Vzz is the tensor's principal value of largest size. A site's number counts its element's sites in the structure's order."], "caution": "Some of these results are doubtful; see the notes after them.", "values": {"sites": {"Y": {"Vzz_1e21_V_per_m2": 7.34, "asymmetry": 0.0}, "Rh1": {"Vzz_1e21_V_per_m2": 1.66, "asymmetry": 0.0, "Vzz_axis": "along c"}, "Rh2": {"Vzz_1e21_V_per_m2": -2.02, "asymmetry": 0.54, "Vzz_axis": "at right angles to c"}}}, "structure": {"cell": {"a": 5.182, "c": 4.29}, "sites": [["Y", "1a", 0, 0, 0], ["Rh", "2c", "1/3", "2/3", 0], ["Rh", "3g", 0.5, 0, 0.5]], "relaxed_in": "r²SCAN", "starting_structure": "a measured one from the Crystallography Open Database"}, "ground_state": {"method": "r²SCAN", "program": "dft", "energy_above_hull_meV_per_atom": 79, "magnetic_order": "none"}, "notes_on_the_results": {"notes": ["At Rh2, a coarser mesh of k-points changes the gradient by 12%.", "By Löwdin's projections, Rh1's d orbitals hold 8.30 electrons, and dxy + dx²−y² − (dxz + dyz)/2 − dz² is +0.29, with z along the axis of Vzz; Rh2's d orbitals hold 8.22 electrons, and dxy + dx²−y² − (dxz + dyz)/2 − dz² is −0.27, with z along the axis of Vzz. These counts move charge from anions to cations, so they compare only between sites with like neighbours, and to about 0.03 electron. A positive imbalance makes Vzz more positive, but uneven p orbitals, which aren't counted, often outweigh it.", "At Y, a coarser mesh of k-points may change the gradient by up to a quarter, or by 0.04 × 10²¹ V/m² where it is small."]}, "run_times": {"this_property": ["r²SCAN single point with electric field gradients, 2 runs (6 atoms): 14 s (2,160 k-points) and 21 s (4,864 k-points) on 4 vCPUs (AMD EPYC).", "r²SCAN single point (6 atoms, 1,200 k-points): 23 s on 4 vCPUs (Intel Xeon).", "Together these used 3.9 vCPU-minutes."]}}